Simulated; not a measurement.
{"formula": "Zr2Fe2In", "space_group": "Cmmm", "property": "electric field gradients and quadrupole couplings", "method": {"name": "r²SCAN", "program": "dft", "known_error": "In our tests on 74 crystals, none a known magnet or with a U, 83 quadrupole couplings lay typically 10% from the measured ones, but small ones can be far off, and in four salts with nearly degenerate d orbitals Fe's Mössbauer splittings were mostly 1.6 to 3 times too large."}, "notes": ["The gradients are for atoms at rest. Vzz is the tensor's principal value of largest size. A coupling is the size of eQVzz/h, for the isotope's tabulated quadrupole moment Q (Stone, IAEA, INDC(NDS)-0833, 2021).", "Spin–orbit coupling is left out, which can move the gradients at and beside In. In our tests it moved some heavy elements' by next to nothing, and Bi's in Bi₂Se₃ by over half.", "The gradients are those of the magnetic state, whose order, uneven filling of the orbitals or slight distortion can give a site a gradient or an asymmetry that the structure's symmetry forbids. Where it makes a site's atoms differ, the largest is given. An NQR line leaves out the hyperfine field of that order, which would split it.", "The remaining notes are on the crystal's structure and ground state.", "r²SCAN puts the magnetic metals Cr, Fe and Co too low in energy beside many of their compounds, so one that has been made can seem unstable, most of all where that element is among its competing phases.", "r²SCAN can give a metal moments that are too large, or that the real one lacks, and can choose the wrong order."], "caution": "Some of these results are doubtful; see the notes after them.", "values": {"sites": {"Zr": {"Vzz_1e21_V_per_m2": -2.8, "asymmetry": 0.41, "isotope": "91Zr", "quadrupole_coupling_size_MHz": 11.9, "highest_NQR_line_MHz": 3.46}, "Fe": {"Vzz_1e21_V_per_m2": 6.31, "asymmetry": 0.53}, "In": {"Vzz_1e21_V_per_m2": -14.1, "asymmetry": 0.02, "Vzz_axis": "along b (towards a neighbouring Fe)", "isotope": "115In", "quadrupole_coupling_size_MHz": 263, "highest_NQR_line_MHz": 43.9}}}, "structure": {"cell": {"a": 3.695, "b": 14.007, "c": 3.526}, "sites": [["Zr", "4i", 0, 0.1361, 0], ["Fe", "4j", 0, 0.301, 0.5], ["In", "2c", 0.5, 0, 0.5]], "relaxed_in": "r²SCAN", "starting_structure": "a calculated one from the Alexandria database"}, "ground_state": {"method": "r²SCAN", "program": "dft", "energy_above_hull_meV_per_atom": 128, "magnetic_order": "antiferromagnetic", "kind_of_order_is_decided_in_this_method": false}, "notes_on_the_results": {"notes": ["By Löwdin's projections, In's p orbital along the axis of Vzz holds 0.97 electrons, and the two across it 0.81 each on average. These counts move charge from anions to cations, so they compare only between sites with like neighbours, and to about 0.03 electron. In our tests an imbalance of under 0.2 electron followed the gradient poorly.", "At Zr and Fe, a coarser mesh of k-points may change the gradient by up to a quarter, or by 0.04 × 10²¹ V/m² where it is small.", "The remaining notes are on the crystal's structure and ground state.", "Another structure of this formula, one built by analogy with a form of Zr₂Ni₂In, in space group P4/mbm, lies 8 meV per atom below the crystal.", "The magnetic order is undecided, since the lowest states are too close to rank with confidence."]}, "run_times": {"this_property": ["r²SCAN single point with electric field gradients, 2 runs (10 atoms, spin-polarised): 99 s (1,014 k-points) and 2.5 min (2,176 k-points) on 16 vCPUs (Intel Xeon).", "r²SCAN single point (10 atoms, 504 k-points, spin-polarised): 1.9 min on 16 vCPUs (Intel Xeon).", "Together these used 98 vCPU-minutes."]}}